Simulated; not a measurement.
{"formula": "UAsSe4", "space_group": "P2/m", "property": "orbital make-up of the electronic states", "method": {"name": "r²SCAN+rVV10, with Löwdin's projections of the states", "program": "our DFT code", "known_error": "In our tests on 61 crystals, our DFT code and VASP agreed within 0.05 eV on a centre and 1 point on a share nine times in ten, but another choice of orbitals often changes a share by 10 to 60% of itself, and typically moves a centre by 0.1 eV, or by 0.3 for an early metal's d and 0.7 for a metal's p."}, "notes": ["Our DFT code projects the states on free atoms' orbitals, made orthogonal by Löwdin's method, and our own script averages over energy, so counts and shares are approximate.", "A shell's centre is the mean energy of the middle 80% of its filled states, over all its element's atoms, and its marks are the means around their 10% and 90% points. Its count includes its share of the bonds, so a formally empty shell has one too.", "Energies are from the valence-band top, and states are counted down to −12 eV, or −17 for U 6d, As 4s, As 4p and Se 4p. A shell may have gaps between its marks, so its centre is a mean and needn't be a level. Weight in a distant band can pull a mark far out, and the centre too.", "In reality the 5f states of U are much changed by spin–orbit coupling and by correlation, which are left out, so their figures are only a rough guide.", "The shares of the highest filled and the lowest empty state are means over any states that are degenerate with them. Those within 0.3 eV can differ, since a flatter band nearby can outweigh that state.", "The rest of the states lies in shells that aren't named, such as most elements' outer s, or in no orbital, as between the atoms. Most metals' empty p shells aren't projected on, so their neighbours' counts and shares take in part of that weight.", "The d shell of U is wide enough to take in part of the neighbours' states, so its weight in the filled states can be too high.", "These states are calculated without spin–orbit coupling, which would split Se 4p.", "The remaining notes are on the crystal's structure and ground state.", "A partly filled 5f shell has several states in r²SCAN, and a calculation can end in one that is up to 0.1 eV per atom above the lowest, with another gap and another ranking of the magnetic orders.", "The ground state's moments on uranium are the spins alone, without the orbital moments that spin–orbit coupling brings. The real moments on uranium, and their order, may be quite different, or they may vanish.", "r²SCAN puts the filled 5f levels of uranium too high and the empty ones too low, so the real gap may be much wider than r²SCAN's.", "r²SCAN+rVV10 can choose the wrong magnetic order, or give one to a crystal that really has none."], "structure": {"cell": {"a": 6.076, "b": 3.993, "c": 6.81, "beta": 89.64}, "sites": [["U", "1a", 0, 0, 0], ["As", "1f", 0, 0.5, 0.5], ["Se", "2m", 0.2425, 0, 0.6641], ["Se", "2n", 0.2516, 0.5, 0.1713]], "relaxed_in": "r²SCAN+rVV10", "starting_structure": "a calculated one from the Alexandria database"}, "values": {"filled_shells": {"U 6d": {"electrons_per_atom": 2.6, "centre_eV": null, "lower_mark_eV": null, "upper_mark_eV": -0.8}, "U 5f": {"electrons_per_atom": 2.8, "centre_eV": -0.69, "lower_mark_eV": -1.9, "upper_mark_eV": -0.2}, "As 4s": {"electrons_per_atom": 1.9, "centre_eV": -9.64, "lower_mark_eV": -13.5, "upper_mark_eV": -0.9}, "As 4p": {"electrons_per_atom": 2.6, "centre_eV": null, "lower_mark_eV": null, "upper_mark_eV": -2.1}, "Se 4p": {"electrons_per_atom": 4.2, "centre_eV": -1.9, "lower_mark_eV": -4.0, "upper_mark_eV": -0.6}}, "shares_within_0.3_eV_of_the_valence_band_top_percent": {"U 5f": 55, "Se 4p": 33, "As 4s": 7, "U 6d": 4, "the rest": 1}, "shares_within_0.3_eV_of_the_conduction_band_bottom_percent": {"U 5f": 83, "Se 4p": 10, "U 6d": 4, "As 4p": 1, "the rest": 2}, "shares_of_the_highest_filled_state_percent": {"Se 4p": 55, "U 5f": 31, "As 4s": 13, "the rest": 1}, "shares_of_the_lowest_empty_state_percent": {"U 5f": 78, "U 6d": 11, "Se 4p": 8, "As 4p": 2, "the rest": 2}}, "ground_state": {"method": "r²SCAN+rVV10", "program": "our DFT code", "energy_above_hull_meV_per_atom": 104, "magnetic_order": "antiferromagnetic"}, "notes_on_the_results": {"notes": ["Part of U 6d lies far down, among the s bands, which pull its lower mark down to −12.4 eV, and can pull its centre too, which comes out at −3.87 eV, so neither is given as a value.", "Part of As 4p lies far down, among the s bands, which pull its lower mark down to −9.9 eV, and can pull its centre too, which comes out at −4.03 eV, so neither is given as a value."]}, "run_times": {"this_property": ["Our DFT code, r²SCAN+rVV10 single point with density of states (12 atoms, 5×5×5 k-mesh, 648-point k-mesh for the density of states, spin-polarised): 2.0 min on 16 vCPUs (Intel Xeon)."]}}